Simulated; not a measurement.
{"formula": "HfTi6Sn6", "space_group": "P6/mmm", "property": "Bader charges", "method": {"name": "r²SCAN, with Bader's analysis of the density", "program": "our DFT code", "known_error": "In our tests on over 100 crystals, our DFT code's and VASP's mean charges of an element differed by 0.01 e in the median, and by about 0.3 e at most, in perchlorates, where our DFT code's match a calculation with all the electrons."}, "notes": ["Sites are numbered by element in the order of the structure's list, and are given only where an element's atoms differ by 0.05 e or more.", "A Bader charge is not an oxidation state: in a salt it's usually smaller, and in an alloy it also counts how the atoms share the space.", "Our own script averages the atoms' charges, and gives any maximum of the density on a bond between two like atoms of a non-metal or metalloid to those atoms.", "Electrons between the atoms, as in an electride, count as an atom's unless the density has a maximum there.", "The values leave out spin–orbit coupling.", "The remaining notes are on the crystal's structure and ground state.", "r²SCAN can give a metal moments that are too large, or that the real one lacks, and can choose the wrong order."], "structure": {"cell": {"a": 5.662, "c": 9.521}, "sites": [["Hf", "1a", 0, 0, 0], ["Ti", "6i", 0.5, 0, 0.2462], ["Sn", "2c", "1/3", "2/3", 0], ["Sn", "2d", "1/3", "2/3", 0.5], ["Sn", "2e", 0, 0, 0.3132]], "relaxed_in": "r²SCAN", "starting_structure": "a calculated one from the Alexandria database"}, "values": {"mean_charges_e": {"Hf": 1.3, "Ti": 0.92, "Sn": -1.14}, "charges_of_unlike_sites_e": {"Sn1": -1.41, "Sn2": -0.73, "Sn3": -1.27}, "mean_basin_volumes_Å3": {"Hf": 18.2, "Ti": 12.6, "Sn": 28.4}}, "ground_state": {"method": "r²SCAN", "program": "our DFT code", "energy_above_hull_meV_per_atom": 6, "magnetic_order": "antiferromagnetic"}, "run_times": {"this_property": ["Our DFT code, r²SCAN single point with Bader charges (26 atoms, 243 k-points, spin-polarised): 64 s on 16 vCPUs (Intel Xeon)."]}}